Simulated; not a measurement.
{"formula": "In", "space_group": "I4/mmm", "property": "barrier to an atom's migration", "of": {"atom": "In", "mechanism": "interstitial", "path": "the easiest that leads in all three directions"}, "method": {"name": "r²SCAN in a supercell, on paths from nudged elastic bands in the learned potential PET-MAD", "program": "The DFT code, with UPET 0.3.1 and ASE 3.30 for the paths", "known_error": "For self-interstitials in our tests, plain r²SCAN was within 0.06 eV of the measured barrier in four pure metals, and 0.8 eV above it in platinum."}, "notes": ["The barrier is the least energy, above the lowest form of one isolated interstitial, at which the hops that were found join into one network in three directions. The energy to make the interstitial, its binding to other defects, and zero-point motion are left out.", "The supercell has 64 atoms and repeats every 13.1 Å, with the crystal's lattice held. The interstitial is neutral, since the crystal is a metal.", "The potential's own values, the hops' lengths, the neighbours at the saddle and the size corrections come from structures that the learned potential PET-MAD relaxed and DFT didn't. The potential was trained on r²SCAN.", "Each energy has its own size correction, for the strain between the defect and its periodic copies, which the potential finds in a cell of 320 atoms.", "Fixed settings of the search for hops, unless a run says otherwise: BFGS relaxes the defect's forms to 0.015 eV/Å or for 150 steps, whichever comes first. A band starts with 5 to 9 images between its ends, and has springs of 1 eV/Å² and the improved tangent. FIRE moves it to 0.3 eV/Å or for 25 steps, and then, with its top image climbing and looser limits for the others, to 0.04 eV/Å or for 80 steps. A band that passes a resting place is split there. A top image that hasn't settled is then moved on its own, by BFGS. A hop is given up if its ends relax to other places, if over 0.12 eV/Å is left on its top image, or if an atom jumps over 2.2 Å between images. In a larger cell BFGS relaxes each form and saddle to 0.01 eV/Å or for 110 steps, with a saddle kept from moving along its band. Any band still running 120 minutes into the search is stopped, and so is any relaxation at 180 minutes.", "Fixed settings of DFT's correction of a hop: it takes up to 10 quasi-Newton steps, which start from the potential's force constants and move no atom over 0.2 Å. They end once the next is predicted to change the energy by under 0.02 eV, or 0.06 after the last that is allowed, and that change is added. A saddle whose first forces reach 0.15 eV/Å (rms) is also tested by a step off it."], "caution": "Some of these results are doubtful; see the notes after them.", "values": {"barrier_in_all_three_directions_eV": 0.04, "hops_calculated_in_DFT": [{"between": "form A and form A", "atoms_move_by_Å": [1.51, 1.51, 1.24, 1.24], "saddle_above_the_lowest_form_eV": 0.01}, {"between": "form A and form A", "atoms_move_by_Å": [1.43, 1.43, 1.43], "saddle_above_the_lowest_form_eV": 0.03}, {"between": "form A and form A", "atoms_move_by_Å": [1.54, 1.54, 1.43, 1.43], "saddle_above_the_lowest_form_eV": 0.04}, {"between": "form A and form A", "atoms_move_by_Å": [1.46, 1.43, 1.41, 1.24], "saddle_above_the_lowest_form_eV": 0.04}, {"between": "form A and form A", "atoms_move_by_Å": [2.51, 1.43, 1.24], "saddle_above_the_lowest_form_eV": 0.06}, {"between": "form A and form A", "atoms_move_by_Å": [1.89, 1.43, 1.24, 1.01], "saddle_above_the_lowest_form_eV": 0.06}, {"between": "form A and form B", "atoms_move_by_Å": [1.69, 1.51, 1.24], "saddle_above_the_lowest_form_eV": 0.06}, {"between": "form A and form B", "atoms_move_by_Å": [1.43, 1.35, 1.24], "saddle_above_the_lowest_form_eV": 0.06}, {"between": "form A and form B", "atoms_move_by_Å": [1.97, 1.43, 1.29], "saddle_above_the_lowest_form_eV": 0.06}, {"between": "form A and form B", "atoms_move_by_Å": [2.09, 1.43, 1.24], "saddle_above_the_lowest_form_eV": 0.06}], "energy_above_the_lowest_form_eV": {"form A": 0.0, "form B": 0.06}, "neighbours_of_the_atom_that_moves_farthest": {"at_the_limiting_saddle": "7 In at 2.87 to 3.27 Å", "nearest_other_atom_there": "In at 3.55 Å"}, "size_correction_in_the_barrier_eV": -0.01, "by_the_learned_potential_alone": {"barrier_in_all_three_directions_eV": 0.02, "energies_along_the_limiting_hop_without_size_correction_eV": [0.01, 0.02, 0.03, 0.03, 0.03, 0.03, 0.02, 0.02, 0.01], "limiting_hop_bows_by_Å": 0.8}}, "structure": {"cell": {"a": 3.286, "c": 4.871}, "sites": [["In", "2a", 0, 0, 0]], "relaxed_in": "r²SCAN", "starting_structure": "a measured one from the Crystallography Open Database"}, "ground_state": {"method": "r²SCAN", "program": "dft", "energy_above_hull_meV_per_atom": 0, "magnetic_order": "none"}, "notes_on_the_results": {"notes": ["As the potential relaxes it, without DFT, the interstitial can rest in several forms. Form A is spread out, with 3 In atoms off their sites in place of 2, whose sites span 3.37 Å. Form B, which is 0.04 eV higher, is at (0.43, 0.43, 0.00), with 6 In at 2.86 to 2.94 Å.", "For the lowest interstitial, the limiting saddle, the other form and 6 of the other saddles, DFT's energy is that of a structure which the potential relaxed and DFT didn't, since DFT's forces on it were already small.", "On the potential's interstitial and saddle, r²SCAN found forces of 0.03 eV/Å (rms), so small that the energy to be gained by relaxing was only estimated.", "The easiest path, which crosses the crystal along ⟨110⟩, or along a like direction in a separate row, takes 0.03 eV, by a calculation that rests partly on structures which only the potential relaxed.", "In the supercell the potential has 0.02 eV for the saddle that limits its own easiest path, and on the same structures, with no atom moved, a second potential, PET-OMat, has −0.09 eV.", "The search follows a limited number of forms and hops, and can miss a lower path. Of 32 candidate hops, 17 were followed to a saddle, and 2 of those proved to be several hops in a row."]}, "run_times": {"this_property": ["The learned potential PET-MAD, relaxations and nudged elastic bands for an interstitial's hops (65 atoms, at least 17 paths, minima and saddles relaxed again with 321 atoms): 16 min on 16 vCPUs (AMD EPYC).", "The learned potential PET-MAD, finite-difference Hessian to precondition DFT's steps, 12 runs (65 atoms): 42 to 68 s each on 4 vCPUs (AMD EPYC), summing to 11 min.", "r²SCAN single point, 15 runs (65 atoms, 75 k-points): 22 to 53 min each on 16 vCPUs, summing to 8.3 h.", "Together these used 138 vCPU-hours."]}}